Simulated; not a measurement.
{"formula": "ZrMn2BC", "space_group": "Cmcm", "property": "magnetocrystalline anisotropy and orbital moments", "method": {"name": "r²SCAN with spin–orbit coupling, in the projected form, by second variation, summed by tetrahedra, without the spins' canting", "program": "dft", "known_error": "On 20 ferromagnetic metals in our tests, given their measured structures and orders, it had the measured easy direction for 16 and the anisotropy constant within a factor of two for 10, but another order can reverse its sign. r²SCAN has no unique form for spins that can tilt. On 60 random magnets with small cells, in the DFT code but with smearing, older PAW data and coarser k-meshes, the spin–orbit part in its multicollinear form, which we trust less, differed from the projected form's by a median of 21%, and had the other sign for 6."}, "notes": ["In the calculated order, spins are opposed in all of the Mn–Mn pairs at 2.37 Å and in none at 2.46 Å. The real crystal's pattern can be another.", "The anisotropy is for 0 K, and includes the dipolar energy. We haven't tested the orbital moments against measurements.", "The remaining notes are on the crystal's structure and ground state.", "r²SCAN can give a metal moments that are too large, or that the real one lacks, and can choose the wrong order."], "values": {"anisotropy_constant_MJ_per_m3": 0.68, "anisotropy_energy_meV_per_magnetic_atom": 0.12, "easy_axis": "a", "hard_axis": "b", "direction_is_clear_of_the_k_point_error": true, "orbital_moments_μB": {"spins along a": {"Zr": -0.001, "Mn": 0.006}, "spins along c": {"Zr": 0.002, "Mn": 0.006}}}, "structure": {"cell": {"a": 3.312, "b": 10.147, "c": 6.618}, "sites": [["Zr", "4c", 0, 0.4555, 0.25], ["Mn", "8f", 0, 0.1778, 0.0643], ["B", "4c", 0, 0.7411, 0.25], ["C", "4a", 0, 0, 0]], "relaxed_in": "r²SCAN", "starting_structure": "a calculated one from the Alexandria database"}, "ground_state": {"method": "r²SCAN", "program": "dft", "energy_above_hull_meV_per_atom": 122, "magnetic_order": "antiferromagnetic"}, "notes_on_the_results": {"notes": ["Spin–orbit coupling is added to the collinear state by second variation. In r²SCAN the spin moments within atomic spheres are Zr ±0.04, Mn ±1.76, B ±0.09 μB.", "The easiest direction is a. Spins along c cost 0.117 meV per magnetic atom more, and along b, the hardest, 0.149. The barrier between the first two is K = 0.68 MJ/m³, to within about 0.04 from the k-points and how they are summed.", "In meV per magnetic atom, the energy along c less that along a is made of +0.144 from spin–orbit coupling in second variation with smearing, −0.008 from removing the smearing and −0.019 from the dipolar fields between the atoms (without a sample's shape). Half the change in each element's spin–orbit energy is Zr −0.009, Mn +0.151, B +0.000, C +0.000. That splits what two elements cause together equally between them, and would add up to the first part if second order were exact.", "Orbital moments are means over a site's atoms, projected on orthogonalised (Löwdin) atomic orbitals, in second variation, and positive where parallel to the atom's spin.", "The dipolar part is summed over the spin density of the run without spin–orbit coupling. It leaves out each atom's field on itself, taking an atom to be all the points that lie nearest to it. With touching spheres as the atoms, it would be −0.014 meV per magnetic atom, in place of −0.019.", "In its projected form, r²SCAN sees the spin density only along the direction that is being tested, so a tilt of the spins away from that direction has no exchange field. Symmetry lets the spins cant when they lie along some of these directions. The projected form leaves out the energy of that canting, which can exceed the whole anisotropy, and reverse its sign.", "The finest k-mesh has 10,368 points. The directions' energies are summed on it by tetrahedra, which have no smearing but converge more slowly with the k-mesh. The density, the spin and orbital moments and the elements' shares have a Gaussian smearing of 0.1 eV. The PAW data and the cutoff, of 528 eV, are the defaults of the DFT code."]}, "run_times": {"this_property": ["r²SCAN single point (10 atoms, 384 k-points, spin-polarised): 42 s on 4 vCPUs (Intel Xeon).", "NumPy and SciPy, dipolar sum over the spin density: 7 s on 4 vCPUs (Intel Xeon).", "r²SCAN single point with force-theorem magnetic anisotropy, continued from the converged state, 2 runs (10 atoms, 384 k-points, spin-polarised): 6.9 min (3,072-point k-mesh for the non-self-consistent bands) and 16 min (10,368-point k-mesh for the non-self-consistent bands) on 4 vCPUs (Intel Xeon).", "Together these used 95 vCPU-minutes."]}}